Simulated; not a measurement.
{"formula": "NaRhO2", "space_group": "R-3m", "property": "point defect", "of": {"defect": "interstitial Rh"}, "method": {"name": "DD-RSH-CAM supercell at one k-point, with the atoms held where r²SCAN left them after a search in PBEsol, and corrected for its size", "program": "VASP 6.6.1, with our DFT code for the band gap and the permittivities, and pydefect 0.10.1 for the correction"}, "notes": ["Charges from +3 to −1 were calculated, in a supercell of 80 atoms whose images lie 10.3 Å apart. There, at one mean-value k-point, away from Γ, VASP relaxed 16 defect structures with PBEsol, and then, with r²SCAN, the best at each charge that the defect held. A relaxation stops, often at its first step in the second functional, once it is predicted to gain under 4 meV more in the first or 8 meV in the second, and that gain is counted. One that runs out of steps may have up to 50 meV left. The size correction (after Kumagai and Oba) uses a static permittivity of 6.0 to 11.0 by axis.", "VASP then ran DD-RSH-CAM on four of the defect's structures and on the perfect cell, with the atoms held. Those are the states that were stable in r²SCAN or might become so, with any other spin that lay lowest in PBEsol but that neither of the two could hold, and the hybrid hasn't tested any other charge. The valence-band top is the perfect cell's highest level, moved by r²SCAN's step from its k-point to the true top, and the gap of 4.4 eV is DD-RSH-CAM's by our DFT code. DD-RSH-CAM's share of exact exchange falls from 100% at short range to 17% at long range, which is the inverse of the crystal's electronic permittivity, and is half way between at 0.3 Å. Where a band edge is made of d levels whose shell isn't full, DD-RSH-CAM's gap can be far too wide: by 1 to 3 eV in the monoxides from MnO to NiO (Liu et al., 2020, J. Phys.: Condens. Matter 32, 015502). In our tests it is 0.7 eV too wide in TiO₂, whose shell is empty, and in LiCoO₂, whose cobalt has no moment, it is 6.5 eV where HSE06 gives 4.2.", "Where Rh has a partly filled d or f shell, its levels are less sure, since its structures and spins come from semilocal functionals, and a hybrid too can misplace such a shell.", "Each charge's spin was chosen at a k-point that splits degenerate levels, and in PBEsol unless another came close there, so a higher one may be the true one. Only its likeliest places were calculated, so a lower one may have been missed. Only the nearest neighbours are listed, so longer bonds may be left out.", "The remaining notes are on the crystal's structure and ground state.", "In our tests on compounds of Rh, Ir, Pd, Pt or Au with oxygen or a halogen, the gap in r²SCAN was typically 30 to 50% narrower than HSE06's, which may itself be too wide."], "caution": "Some of these results are doubtful; see the notes after them.", "values": {"host_band_gap_eV": 4.35, "stable_charges": [2, 1, 0, -1], "transition_levels": [{"charges": "+2/+1", "above_valence_band_eV": 0.86, "below_conduction_band_eV": 3.5}, {"charges": "+1/0", "above_valence_band_eV": 2.58, "below_conduction_band_eV": 1.77}, {"charges": "0/-1", "above_valence_band_eV": 4.12, "below_conduction_band_eV": 0.24}]}, "structure": {"cell": {"a": 3.116, "c": 15.318}, "sites": [["Na", "3a", 0, 0, 0], ["Rh", "3b", 0, 0, 0.5], ["O", "6c", 0, 0, 0.2337]], "relaxed_in": "r²SCAN", "starting_structure": "a measured one from the Crystallography Open Database"}, "ground_state": {"method": "r²SCAN", "program": "our DFT code", "energy_above_hull_meV_per_atom": 0, "magnetic_order": "none"}, "notes_on_the_results": {"notes": ["As the Fermi level rises through the gap, the defect's charge goes from +2 to +1, then 0, then −1. (+2/+1) lies 0.86 eV above the valence-band top and 3.50 eV below the conduction-band bottom. (+1/0) lies 2.58 eV above the valence-band top and 1.77 eV below the conduction-band bottom. (0/−1) lies 4.12 eV above the valence-band top and 0.24 eV below the conduction-band bottom.", "Counting from the valence-band top, the study from r²SCAN's energies, in HSE06's gap of 3.2 eV, has (+2/+1) at 0.70 eV; (+1/0) at 1.85 eV; (0/−1) at 2.43 eV. That puts (+2/+1) 2.51 eV, (+1/0) 1.37 eV and (0/−1) 0.79 eV below HSE06's conduction-band bottom.", "At a charge of +2, with one unpaired electron and 80% of the atoms' spin on one Rh, it has 2 O at 1.94 Å and 2 Na at 2.35 Å, and 2 Na atoms have moved 0.8 Å away from it. At a charge of +1, it has 2 O at 1.94 Å and 2 Na at 2.35 Å, and 2 Na atoms have moved 0.8 Å away from it. At a charge of 0, with one unpaired electron and 78% of the atoms' spin on one Rh, it has 2 O at 1.96 Å and 2 Na at 2.35 Å, and 2 Na atoms have moved 0.8 Å away from it. At a charge of −1, it has 1 O at 1.78 Å, and one O atom has moved 1.8 Å away from it.", "At a charge of +2, DD-RSH-CAM leaves a force of 1.3 eV/Å, net of any in the perfect cell, on an atom, so that state might gain up to some tenths of an eV by relaxing."], "on_the_method": {"known_error": "This sort of defect wasn't checked systematically, but donors' levels deeper than 0.1 eV were 0.4 eV from measured ones on average, and anion vacancies' 0.2 eV."}}, "run_times": {"this_property": ["Our DFT code, r²SCAN DFPT permittivity and Born charges with their ground state (4 atoms, 432 k-points, further k-points of its own for the field's response): 11 s on 4 vCPUs (AMD EPYC).", "Our DFT code, RPA@r²SCAN dielectric matrix at one q-point with its ground state (4 atoms, 16 k-points, 385 empty bands, 150 eV screening cutoff): 3 s on 4 vCPUs (Intel Xeon).", "Our DFT code, DD-RSH-CAM single point (4 atoms, 256 k-points): 12 s on 16 vCPUs (Intel Xeon).", "Our DFT code, DD-RSH-CAM's screened stand-in single point with band energies (4 atoms, 256 k-points, bands at 3 k-points): 16 s on 16 vCPUs (Intel Xeon).", "Our DFT code, r²SCAN single point (4 atoms, 256 k-points): 4 s on 4 vCPUs (Intel Xeon).", "Our DFT code, HSE06 single point with band energies (4 atoms, 256 k-points, bands at 3 k-points): 19 s on 16 vCPUs (Intel Xeon).", "Our DFT code, r²SCAN single point with band energies (4 atoms, 500 k-points, bands at 4 k-points): 5 s on 4 vCPUs (Intel Xeon).", "Our DFT code, r²SCAN DFPT Γ-point phonons, permittivity and Born charges with their ground state (4 atoms, 432 k-points, further k-points of its own for the field's response): 22 s on 4 vCPUs (AMD EPYC).", "pydefect, finite-size charge corrections, 21 runs: 2 to 3 s each on 4 vCPUs (AMD EPYC), summing to 55 s.", "Its runs, timed or not, include those on the perfect crystal, and the semilocal search for the defect's structures."]}}